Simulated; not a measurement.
{"formula": "MgNi5B2", "space_group": "Immm", "property": "plasma frequency and Fermi velocity", "method": {"name": "r²SCAN", "program": "The DFT code and BoltzTraP2 26.3.1", "known_error": "In our tests on 28 metals, its plasma frequencies missed the measured ones by 13% in the median and were mostly too high, most of all in the magnets Fe and FeSn, at 1.7 and 2.6 times the measured."}, "notes": ["BoltzTraP2 interpolated the bands from 408 irreducible k-points. The sums over the Fermi surface are at 300 K, without spin–orbit coupling. The plasma frequency is Drude's, unscreened. All electrons are taken to have one mean free path λ, which isn't calculated. Correlations that make electrons heavier are left out."], "structure": {"cell": {"a": 3.276, "b": 5.774, "c": 8.761}, "sites": [["Mg", "2a", 0, 0, 0], ["Ni", "2d", 0.5, 0, 0.5], ["Ni", "8l", 0, 0.2055, 0.3468], ["B", "4j", 0.5, 0, 0.2736]], "relaxed_in": "r²SCAN", "starting_structure": "a calculated one from the Alexandria database"}, "values": {"plasma_frequency_eV": 4.38, "rms_fermi_velocity_1e5_m_per_s": 4.11, "resistivity_times_mean_free_path_1e-16_ohm_m2": 12.0, "lowest_plasma_frequency_eV": 3.54, "highest_plasma_frequency_eV": 5.2, "resistivity_times_mean_free_path_along_best_axis_1e-16_ohm_m2": 9.42, "resistivity_times_mean_free_path_along_worst_axis_1e-16_ohm_m2": 15.9}, "ground_state": {"method": "r²SCAN", "program": "dft", "energy_above_hull_meV_per_atom": 86, "magnetic_order": "none"}, "notes_on_the_results": {"notes": ["The plasma frequency is 5.20 eV along b, 4.22 along a and 3.54 along c, with a root mean square of 4.38. On their own k-mesh, these sums have 0.45 states per eV and atom at the Fermi level.", "The resistivity times λ is 9.42 × 10⁻¹⁶ Ω m² along b, 12.5 along a and 15.9 along c, with a harmonic mean of 12.0."]}, "run_times": {"this_property": ["r²SCAN single point with band energies (8 atoms, 540 k-points, bands at 144 k-points): 14 s on 4 vCPUs (AMD EPYC).", "r²SCAN single point with band energies, 2 runs (8 atoms, 540 k-points): 8 s (bands at 320 k-points) and 11 s (bands at 408 k-points) on 16 vCPUs (AMD EPYC).", "BoltzTraP2, band interpolation and Boltzmann transport, 2 runs (8 atoms, 6 bands): 7 s (408 irreducible k-points) and 9 s (144 irreducible k-points) on 4 vCPUs (Intel Xeon).", "Together these used 7.1 vCPU-minutes."]}}